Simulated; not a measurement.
{"formula": "La4CuO7", "space_group": "C2/m", "property": "orbital make-up of the electronic states", "method": {"name": "r²SCAN, with Löwdin's projections of the states", "program": "our DFT code", "known_error": "In our tests on 61 crystals, our DFT code and VASP agreed within 0.05 eV on a centre and 1 point on a share nine times in ten, but another choice of orbitals often changes a share by 10 to 60% of itself, and typically moves a centre by 0.1 eV, or by 0.3 for an early metal's d and 0.7 for a metal's p."}, "notes": ["Our DFT code projects the states on free atoms' orbitals, made orthogonal by Löwdin's method, and our own script averages over energy, so counts and shares are approximate.", "A shell's centre is the mean energy of the middle 80% of its filled states, over all its element's atoms, and its marks are the means around their 10% and 90% points. Its count includes its share of the bonds, so a formally empty shell has one too.", "What a shell has below the lowest energy that is counted, as in the 2s bands of N, O and F, is left out, so its count can be short.", "Energies are from the valence-band top, and states are counted down to −12 eV. A shell may have gaps between its marks, so its centre is a mean and needn't be a level. Weight in a distant band can pull a mark far out, and the centre too.", "The shares of the highest filled and the lowest empty state are means over any states that are degenerate with them. Those within 0.3 eV can differ, since a flatter band nearby can outweigh that state.", "The rest of the states lies in shells that aren't named, such as most elements' outer s, or in no orbital, as between the atoms. Most metals' empty p shells aren't projected on, so their neighbours' counts and shares take in part of that weight.", "The d shell of La is wide enough to take in part of the neighbours' states, so its weight in the filled states can be too high.", "The f shell of La is empty in the free atom, so its count is mixed in from other states, and its weight in the filled states depends much on the projection.", "The remaining notes are on the crystal's structure and ground state.", "r²SCAN can choose the wrong magnetic order, or give one to a crystal that really has none."], "caution": "The crystal's structure or ground state is in some doubt; see the notes after the results.", "structure": {"cell": {"a": 13.371, "b": 4.047, "c": 9.22, "beta": 133.11}, "sites": [["La", "4i", 0.2551, 0, 0.8481], ["La", "4i", 0.4176, 0, 0.6185], ["Cu", "2a", 0, 0, 0], ["O", "2b", 0, 0.5, 0], ["O", "4i", 0.0823, 0, 0.8941], ["O", "4i", 0.2046, 0, 0.5559], ["O", "4i", 0.3669, 0, 0.2988]], "relaxed_in": "r²SCAN", "starting_structure": "a calculated one, made by putting other elements into a structure from the Materials Project or the Crystallography Open Database and relaxing it with the learned potential PET-OMat"}, "values": {"filled_shells": {"La 5d": {"electrons_per_atom": 1.2, "centre_eV": -2.93, "lower_mark_eV": -4.1, "upper_mark_eV": -1.7}, "La 4f": {"electrons_per_atom": 0.2, "centre_eV": -2.02, "lower_mark_eV": -3.3, "upper_mark_eV": -1.2}, "Cu 3d": {"electrons_per_atom": 9.3, "centre_eV": -2.81, "lower_mark_eV": -4.6, "upper_mark_eV": -1.2}, "O 2p": {"electrons_per_atom": 4.8, "centre_eV": -2.45, "lower_mark_eV": -4.2, "upper_mark_eV": -1.3}}, "shares_within_0.3_eV_of_the_valence_band_top_percent": {"O 2p": 57, "Cu 3d": 35, "La 5d": 2, "La 4f": 1, "the rest": 6}, "shares_within_0.3_eV_of_the_conduction_band_bottom_percent": {"Cu 3d": 49, "O 2p": 41, "La 5d": 3, "La 4f": 1, "the rest": 6}, "shares_of_the_highest_filled_state_percent": {"O 2p": 61, "Cu 3d": 33, "La 5d": 1, "La 4f": 1, "the rest": 5}, "shares_of_the_lowest_empty_state_percent": {"Cu 3d": 52, "O 2p": 37, "La 5d": 3, "La 4f": 1, "the rest": 6}}, "ground_state": {"method": "r²SCAN", "program": "our DFT code", "energy_above_hull_meV_per_atom": 0, "magnetic_order": "antiferromagnetic"}, "notes_on_the_results": {"notes": ["The remaining notes are on the crystal's structure and ground state.", "Without a U, the gap in r²SCAN of a compound with moments on an open d shell can be several times too narrow."]}, "run_times": {"this_property": ["Our DFT code, r²SCAN single point with density of states (24 atoms, 4×4×4 k-mesh, 648-point k-mesh for the density of states, spin-polarised): 2.4 min on 16 vCPUs (AMD EPYC)."]}}